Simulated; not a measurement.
{"material": "amorphous SiO₂/largely crystalline HfO₂ with an oxide layer of 75% P and 25% Dy", "family": "dipole layers between amorphous silica and largely crystalline hafnia", "design": {"dopant": "Dy", "codopant": "P", "share": 75}, "added_cations_1e14_per_cm2": {"Dy": 1.81, "P": 5.44}, "method": "Learned potentials made this structure. NEP89 quenched the two films, and PET-MAD relaxed them, and then, with every mass set to 25 u, melted the middle of the stack at 5000 K, held it at 3200 K for 4.5 ps, cooled it to 1400 K in 9 ps and then to 100 K, and relaxed it. r²SCAN in our DFT code at 500 eV (PAW, Γ point, dipole correction) then relaxed it for up to 12 steps, towards 0.12 eV/Å. Atoms tagged 0 stayed where the potentials put them, and those tagged 2 moved as one body. The undoped stacks' and crystalline oxides' values were calculated beforehand in our DFT code, with the same PAW files. A threshold shift is the vacuum step of a blank, which is the same stack with a layer of HfO₂, less this stack's. The learned potential is poor for open 4f shells, so it melted Y in place of Dy, and only the DFT relaxation tells the two apart. There Dy is trivalent, with its 4f electrons held in the core, so their levels are left out of the gap. In trials with P alone, no chain of bonds joined the silica to the hafnia in 3 of 16 cells. The shift of such a cell is that of two separate faces with the oxide between them, and not of a bonded gate stack.", "check_against_measurements": "This method missed its check: for six elements, differences between mean shifts were 0.32 V off, where 0.25 was allowed and predicting no change gives 0.44. That supports a large change's direction, and not its size. The other quantities are unchecked. Measured with Dy alone, in other stacks: about −0.25 V from a 1 nm cap, of which an unknown share reached the interface (Van Elshocht et al., Journal of Vacuum Science and Technology B 27, 209, 2009). No measured shift was compared for P.", "limits": "There is no silicon channel, gate metal or fixed charge, and the layer was put at the interface by hand. The potentials have no explicit long-range electrostatics. PET-MAD's energies favour large dipoles more than r²SCAN's do, so it probably exaggerates differences between layers. The slab's free faces can set its gap. The melt's height is fixed by an assumed volume for each oxide, which the added thickness mostly repeats.", "note": "This is one small glass. Its step scatters from glass to glass by 0.6 to 1.2 V, depending on the layer, so only the mean of many is a prediction. A state's shares are as our DFT code divides it among the atoms, and another division would give other shares.", "caution": "Some of these results are doubtful; see the notes after them.", "zero_of_the_shifts": "The blank only adds HfO₂ to HfO₂, which should shift nothing, yet its vacuum step lies 0.26 ± 0.05 V from that of the stack with no layer, for an unknown cause. So the zero of these shifts is unsure by about that much, and those from the blank were mostly more negative than the measured ones.", "threshold_shift_of_all_cells_V": {"mean": -0.463, "standard_error": 0.103, "cells": 126, "mean_from_the_stack_with_no_layer": -0.189}, "r2SCAN": {"vacuum_step_hafnia_less_silica_eV": -0.192, "slab_gap_eV": 4.066, "highest_filled_state_shares": {"O": 0.95, "Si": 0.0, "Hf": 0.05, "P": 0.0, "Dy": 0.0}, "lowest_empty_state_shares": {"O": 0.58, "Si": 0.06, "Hf": 0.09, "P": 0.03, "Dy": 0.24}, "threshold_shift_V": -1.309, "largest_force_left_eV_per_angstrom": 0.37, "dopants": {"Dy": {"effective_coordination_number": 3.74, "oxygen_bond_angstrom": 2.179, "share_of_its_oxygens_on_Si": 0.12, "share_of_its_oxygens_on_Hf": 0.38}, "P": {"effective_coordination_number": 3.86, "oxygen_bond_angstrom": 1.541, "share_of_its_oxygens_on_Si": 0.09, "share_of_its_oxygens_on_Hf": 0.59}}, "Si_O_Si_bridges": 45, "oxygens_on_one_Si": 6, "O_O_bonds": 0}, "structure_from_the_learned_potentials": {"cell_angstrom": [10.5, 10.5, 30.0], "elements": "O Si O O O O Si O O O Si O O O Si O O Si O Si O Si O O O Si O Si Si O Si Si O O O O Si O O O O O Si O O O O O Si Si Si Si O O O O O O O O Si O O Si Si Si O O Si O Si O O Hf O Hf Hf Hf Hf O Hf O Hf Hf O O Hf O Hf O Hf O Hf O O Hf O O O Hf O Hf O O O O O O O O O O Hf O O O O O O O O O O O Hf Hf Hf O Hf O O Hf O O O O Hf O Hf O Hf O O O O P P O O Dy O O O O O P O O O O O O Dy P P O O O P O", "tags": "01010000100110100100010101110100001000111101111011010101101111101001001111221122122112121211222211111221222112212122211112221221111212111222212111111111111111111111111111", "positions_angstrom": [[2.121, 7.28, 5.158], [6.687, 8.997, 9.778], [10.264, 1.556, 7.893], [4.205, 2.488, 12.467], [2.691, 8.242, 7.647], [8.355, 8.876, 6.712], [4.831, 10.38, 6.041], [0.05, 10.174, 5.932], [6.433, 1.287, 11.744], [6.27, 8.581, 8.28], [0.687, 0.964, 6.669], [2.765, 8.827, 10.561], [1.308, 2.548, 9.98], [10.127, 7.461, 5.529], [1.523, 7.978, 11.121], [0.096, 8.623, 7.945], [5.405, 4.219, 6.308], [4.97, 5.017, 10.01], [1.073, 3.748, 7.498], [0.381, 2.865, 8.652], [3.674, 9.359, 5.463], [9.032, 3.824, 10.621], [3.021, 3.514, 5.635], [9.212, 0.639, 11.685], [0.8, 4.905, 5.174], [5.664, 2.732, 11.809], [7.126, 6.631, 12.954], [3.206, 1.33, 12.964], [0.868, 6.426, 5.742], [5.358, 3.476, 10.377], [1.425, 3.586, 5.922], [3.498, 0.993, 8.264], [4.831, 1.484, 5.567], [4.603, 10.494, 7.634], [7.54, 10.385, 9.824], [6.742, 6.724, 6.55], [9.913, 8.779, 6.482], [4.023, 2.496, 7.866], [3.554, 0.706, 9.847], [1.914, 4.234, 12.129], [10.316, 10.166, 13.958], [8.394, 5.268, 10.982], [6.857, 8.356, 6.794], [3.467, 5.391, 10.481], [2.011, 6.876, 12.198], [9.775, 3.924, 9.201], [5.847, 5.944, 10.988], [1.055, 6.288, 7.36], [2.872, 5.508, 12.002], [7.334, 6.441, 11.319], [1.317, 7.613, 8.25], [9.692, 9.779, 12.439], [0.813, 2.128, 5.519], [0.379, 8.965, 11.712], [2.126, 0.716, 7.412], [3.671, 10.426, 12.328], [1.691, 1.714, 12.504], [6.137, 9.443, 5.798], [8.026, 2.572, 10.368], [1.096, 7.182, 9.788], [3.879, 9.934, 10.81], [10.071, 3.349, 11.781], [2.153, 2.175, 18.48], [5.452, 5.758, 6.921], [7.83, 1.059, 10.907], [3.242, 7.932, 6.13], [4.287, 6.706, 6.314], [5.33, 9.246, 10.643], [4.372, 2.923, 6.323], [5.309, 5.519, 8.528], [1.131, 2.947, 11.574], [7.564, 7.793, 10.461], [3.888, 2.078, 20.875], [4.61, 5.848, 19.442], [2.494, 3.417, 22.821], [4.244, 4.831, 23.307], [5.835, 5.259, 13.809], [9.412, 3.203, 20.759], [4.244, 10.078, 23.32], [5.999, 5.943, 23.027], [5.612, 2.979, 20.664], [9.493, 3.414, 22.825], [0.744, 4.829, 23.307], [2.275, 8.552, 20.686], [1.362, 4.15, 16.943], [2.494, 0.691, 23.024], [7.612, 0.596, 19.505], [4.243, 8.705, 24.792], [0.572, 0.713, 19.306], [7.74, 3.456, 24.78], [5.88, 8.708, 20.663], [3.464, 7.413, 19.556], [9.495, 2.163, 24.409], [2.493, 8.665, 22.837], [4.241, 3.459, 24.778], [0.745, 10.077, 23.32], [0.49, 9.891, 16.305], [6.007, 6.802, 20.394], [9.247, 10.071, 18.436], [9.688, 6.197, 20.778], [10.392, 7.629, 17.337], [7.746, 4.829, 23.31], [0.744, 6.263, 24.838], [7.419, 9.963, 21.147], [4.245, 1.02, 24.837], [5.991, 3.419, 22.823], [5.992, 8.666, 22.837], [6.69, 9.239, 18.759], [8.137, 4.855, 21.273], [0.745, 1.019, 24.839], [0.747, 3.458, 24.778], [0.829, 7.279, 20.871], [2.495, 7.41, 24.416], [4.256, 4.677, 21.142], [7.75, 6.263, 24.841], [9.494, 0.686, 23.029], [5.996, 0.692, 23.027], [0.615, 4.672, 21.278], [7.686, 1.843, 17.435], [10.194, 2.017, 17.737], [8.695, 7.38, 19.579], [9.496, 5.941, 23.023], [9.492, 8.663, 22.836], [4.244, 6.264, 24.836], [5.558, 2.49, 17.422], [7.743, 10.077, 23.322], [5.995, 2.167, 24.408], [9.671, 4.682, 19.223], [2.446, 3.365, 20.739], [7.831, 6.516, 16.857], [0.829, 2.28, 20.638], [2.495, 2.168, 24.406], [5.764, 1.444, 19.111], [2.493, 5.943, 23.022], [1.064, 10.146, 20.947], [7.492, 2.349, 20.739], [8.355, 8.39, 18.034], [7.745, 1.018, 24.842], [9.496, 7.409, 24.416], [0.745, 8.704, 24.792], [5.996, 7.412, 24.418], [4.167, 9.557, 21.155], [7.74, 8.703, 24.794], [5.506, 10.212, 14.592], [6.273, 4.728, 15.834], [6.37, 6.14, 16.479], [9.784, 10.188, 15.401], [9.378, 1.25, 20.125], [2.216, 7.971, 16.397], [10.019, 5.245, 17.273], [9.294, 1.159, 15.581], [4.594, 0.676, 16.789], [5.678, 2.161, 15.26], [3.423, 1.138, 14.575], [8.608, 9.238, 15.66], [2.47, 3.502, 17.76], [2.782, 4.494, 18.962], [8.383, 8.966, 12.75], [6.476, 3.742, 12.78], [3.747, 3.359, 16.937], [5.623, 3.987, 18.877], [1.461, 9.308, 18.495], [6.918, 8.683, 14.168], [4.824, 0.884, 15.298], [1.138, 8.569, 17.176], [5.966, 7.0, 15.232], [4.027, 5.485, 13.151], [8.992, 3.588, 16.188], [9.047, 2.215, 16.807], [5.401, 6.393, 17.584]]}, "structure_after_r2SCAN": {"cell_angstrom": [10.5, 10.5, 30.0], "elements": "O Si O O O O Si O O O Si O O O Si O O Si O Si O Si O O O Si O Si Si O Si Si O O O O Si O O O O O Si O O O O O Si Si Si Si O O O O O O O O Si O O Si Si Si O O Si O Si O O Hf O Hf Hf Hf Hf O Hf O Hf Hf O O Hf O Hf O Hf O Hf O O Hf O O O Hf O Hf O O O O O O O O O O Hf O O O O O O O O O O O Hf Hf Hf O Hf O O Hf O O O O Hf O Hf O Hf O O O O P P O O Dy O O O O O P O O O O O O Dy P P O O O P O", "tags": "01010000100110100100010101110100001000111101111011010101101111101001001111221122122112121211222211111221222112212122211112221221111212111222212111111111111111111111111111", "positions_angstrom": [[2.121, 7.28, 5.158], [6.598, 8.955, 9.811], [10.264, 1.556, 7.893], [4.176, 2.574, 12.295], [2.691, 8.242, 7.647], [8.355, 8.876, 6.712], [4.831, 10.38, 6.041], [0.05, 10.174, 5.932], [6.4, 1.327, 11.658], [6.27, 8.581, 8.28], [0.687, 0.964, 6.669], [2.562, 9.0, 10.712], [1.295, 2.559, 9.976], [10.127, 7.461, 5.529], [1.419, 7.99, 11.192], [0.096, 8.623, 7.945], [5.405, 4.219, 6.308], [4.949, 5.048, 10.007], [1.073, 3.748, 7.498], [0.381, 2.865, 8.652], [3.674, 9.359, 5.463], [8.97, 3.82, 10.566], [3.021, 3.514, 5.635], [9.138, 0.54, 11.489], [0.8, 4.905, 5.174], [5.665, 2.79, 11.703], [7.109, 6.468, 13.038], [3.208, 1.458, 12.917], [0.868, 6.426, 5.742], [5.392, 3.51, 10.266], [1.425, 3.586, 5.922], [3.498, 0.993, 8.264], [4.831, 1.484, 5.567], [4.603, 10.494, 7.634], [7.391, 10.375, 9.743], [6.742, 6.724, 6.55], [9.913, 8.779, 6.482], [4.023, 2.496, 7.866], [3.534, 0.716, 9.844], [1.792, 4.294, 12.107], [10.114, 10.48, 13.844], [8.318, 5.257, 10.915], [6.857, 8.356, 6.794], [3.432, 5.359, 10.476], [2.024, 6.892, 12.209], [9.776, 3.937, 9.177], [5.777, 6.016, 10.969], [1.055, 6.288, 7.36], [2.85, 5.496, 12.001], [7.266, 6.409, 11.413], [1.317, 7.613, 8.25], [9.503, 9.773, 12.445], [0.813, 2.128, 5.519], [0.157, 8.8, 11.843], [2.126, 0.716, 7.412], [3.72, 10.523, 12.382], [1.679, 1.76, 12.476], [6.137, 9.443, 5.798], [8.005, 2.547, 10.23], [1.107, 7.226, 9.8], [3.805, 9.973, 10.86], [9.985, 3.302, 11.737], [1.824, 3.082, 18.549], [5.452, 5.758, 6.921], [7.76, 1.051, 10.785], [3.242, 7.932, 6.13], [4.287, 6.706, 6.314], [5.2, 9.198, 10.626], [4.372, 2.923, 6.323], [5.309, 5.519, 8.528], [1.067, 2.971, 11.561], [7.49, 7.817, 10.584], [3.666, 2.923, 20.775], [4.388, 6.687, 19.436], [2.164, 4.25, 22.744], [3.915, 5.664, 23.23], [5.775, 5.13, 13.909], [9.108, 4.064, 20.685], [3.914, 10.911, 23.243], [5.669, 6.776, 22.95], [5.414, 3.79, 20.659], [9.163, 4.246, 22.748], [0.414, 5.661, 23.23], [1.972, 9.435, 20.606], [1.182, 4.979, 16.891], [2.164, 1.524, 22.947], [7.4, 1.414, 19.512], [3.913, 9.537, 24.715], [0.254, 1.586, 19.191], [7.411, 4.288, 24.703], [5.523, 9.545, 20.579], [3.316, 8.312, 19.593], [9.165, 2.995, 24.332], [2.164, 9.498, 22.76], [3.911, 4.292, 24.701], [0.416, 10.909, 23.243], [0.236, 10.618, 16.205], [5.793, 7.642, 20.349], [9.042, 10.795, 18.607], [9.411, 7.026, 20.675], [10.164, 8.406, 17.288], [7.416, 5.662, 23.233], [0.414, 7.096, 24.761], [7.129, 10.745, 21.083], [3.915, 1.853, 24.76], [5.662, 4.251, 22.746], [5.662, 9.499, 22.76], [6.44, 10.086, 18.694], [7.818, 5.664, 21.156], [0.415, 1.852, 24.762], [0.417, 4.29, 24.701], [0.539, 8.117, 20.707], [2.165, 8.243, 24.339], [3.968, 5.498, 21.081], [7.42, 7.095, 24.764], [9.164, 1.518, 22.952], [5.667, 1.524, 22.95], [0.299, 5.491, 21.175], [7.552, 2.607, 17.051], [10.157, 2.512, 17.23], [8.364, 8.01, 19.348], [9.166, 6.774, 22.946], [9.163, 9.495, 22.758], [3.915, 7.097, 24.759], [5.485, 3.441, 17.372], [7.413, 10.909, 23.245], [5.665, 3.0, 24.33], [9.433, 5.497, 19.09], [2.136, 4.122, 20.676], [7.411, 7.524, 16.522], [0.481, 3.009, 20.704], [2.166, 3.0, 24.329], [5.676, 2.356, 19.022], [2.163, 6.776, 22.945], [0.682, 10.962, 20.83], [7.267, 3.002, 20.915], [8.085, 9.229, 17.961], [7.415, 1.85, 24.765], [9.166, 8.242, 24.339], [0.415, 9.537, 24.715], [5.666, 8.245, 24.341], [3.842, 10.465, 21.099], [7.41, 9.536, 24.717], [5.772, 11.07, 14.585], [6.191, 5.28, 16.098], [6.012, 6.819, 16.368], [9.575, 10.824, 15.236], [9.038, 2.556, 19.39], [1.998, 8.743, 16.358], [9.811, 6.023, 17.147], [9.099, 1.808, 15.171], [4.747, 1.535, 16.7], [5.38, 3.131, 15.006], [3.441, 1.504, 14.532], [8.375, 9.961, 15.668], [2.254, 4.347, 17.756], [2.56, 5.348, 18.928], [8.141, 9.101, 12.918], [6.487, 3.803, 12.647], [3.542, 4.074, 16.982], [5.458, 4.852, 18.879], [1.231, 10.159, 18.393], [6.709, 9.099, 14.397], [4.88, 1.652, 15.203], [0.908, 9.349, 17.113], [5.473, 7.277, 14.981], [4.012, 5.394, 13.134], [8.976, 4.31, 15.912], [8.947, 2.892, 16.454], [5.082, 7.16, 17.479]]}, "notes_on_the_results": {"known_limit": "Where our DFT code holds a lanthanide's 4f shell in the core, it uses pslibrary's PAW files with an added f projector. That projector was set by agreement with VASP, so a repeat in VASP isn't wholly independent. "}, "run_times": ["melt and quench of 2 cells with the learned potential PET-MAD, 64 runs (170 atoms): 3,767 to 6,128 s each on 4 vCPUs (AMD EPYC).", "r²SCAN relaxation in our DFT code, 128 runs (170 atoms): 126 to 942 s each on 16 vCPUs (AMD EPYC, Intel Xeon).", "HSE06 single point in our DFT code, 4 runs (170 atoms): 458 to 932 s each on 16 vCPUs (AMD EPYC, Intel Xeon)."]}